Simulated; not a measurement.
{"formula": "Na2PbTcCl8", "space_group": "P2/m", "property": "magnetic ground state among collinear orders", "method": {"name": "r²SCAN+rVV10", "program": "dft", "known_error": "On insulators without a U in our tests, it told rightly whether a magnet has a net moment or is an antiferromagnet in 124 of 135, missed measured ordered moments by 0.4 μB on average, and gave an order to 9 of 22 that really have none. Its competing phases and elements may have used any of our builds. Put on one zero, their energies agreed within 0.13 meV per atom in nine of ten, but about one magnetic run in fifty ended in another state."}, "notes": ["The moments are spins alone, and a site's is that within a sphere whose radius is about 0.4 of its atom's shortest bond. That holds only a third to three quarters of a 4d or 5d ion's spin.", "A label such as Cl2 counts that element's sites, in the structure's order.", "The values with spin–orbit coupling rest on a further run, with no atom moved and the spins started along c. All the others leave it out.", "Without a U, the gap in r²SCAN+rVV10 of a compound with moments on an open d shell can be several times too narrow."], "caution": "Some of these results are doubtful; see the notes after them.", "structure": {"cell": {"a": 6.058, "b": 8.207, "c": 6.325, "beta": 90.9}, "sites": [["Na", "2i", 0, 0.2541, 0], ["Pb", "1g", 0.5, 0, 0.5], ["Tc", "1h", 0.5, 0.5, 0.5], ["Cl", "2m", 0.2304, 0, 0.148], ["Cl", "2n", 0.2773, 0.5, 0.1898], ["Cl", "4o", 0.2713, 0.296, 0.6451]], "relaxed_in": "r²SCAN+rVV10", "starting_structure": "a calculated one from the Alexandria database"}, "values": {"magnetic_order": "antiferromagnetic", "kind_of_order_is_decided_in_this_method": true, "net_moment_μB_per_formula_unit": 0.0, "site_moments_μB": {"Tc": [2.01, -2.01], "Cl2": [0.05, -0.05], "Cl3": [0.04, -0.04]}, "with_spin_orbit": {"sizes_of_spin_moments_μB": {"Tc": 2.0}}, "without_it_on_the_same_k_points": {"sizes_of_spin_moments_μB": {"Tc": 2.01}}, "list_of_orders": [{"order": "the ground state's order (spins opposed in all of the Tc–Tc pairs at 6.06 Å, all at 6.33 Å and all at 8.21 Å)", "energy_meV_per_magnetic_atom": -18.6}, {"order": "spins opposed in all of the Tc–Tc pairs at 6.06 Å, none at 6.33 Å and all at 8.21 Å", "energy_meV_per_magnetic_atom": -16.3}, {"order": "spins opposed in none of the Tc–Tc pairs at 6.06 Å, all at 6.33 Å and all at 8.21 Å", "energy_meV_per_magnetic_atom": -14.1}, {"order": "spins opposed in none of the Tc–Tc pairs at 6.06 Å, none at 6.33 Å and all at 8.21 Å", "energy_meV_per_magnetic_atom": -11.8}, {"order": "parallel spins", "energy_meV_per_magnetic_atom": 0}]}, "ground_state": {"method": "r²SCAN+rVV10", "program": "dft", "energy_above_hull_meV_per_atom": 79}, "notes_on_the_results": {"notes": ["By their coarse meshes of k-points, the list's energies can be several meV off.", "Spins are opposed in all of the Tc–Tc pairs at 6.06 Å and in all at 6.33 Å. The spins form alternating (1 1 −1) layers, 3.9 Å apart. With its spins parallel, the net moment is 3.00 μB per formula unit, which counts the spin outside the spheres too.", "This is the lowest state found from nine collinear starts. The list's distances and energies, per Tc, are from rougher runs with fewer k-points, on the structure relaxed from parallel spins. With the full k-points, and relaxed only where that promised a gain, this state lies 18.6 meV per Tc below parallel spins. Relaxing this order promised next to no gain, so its structure is the one to which the parallel start relaxed. The list leaves out further states, from −7.4 up."]}}